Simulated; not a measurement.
{"material": "amorphous SiO₂/largely crystalline HfO₂ with an oxide layer of 75% Ho and 25% Ba", "family": "dipole layers between amorphous silica and largely crystalline hafnia", "design": {"dopant": "Ba", "codopant": "Ho", "share": 75}, "added_cations_1e14_per_cm2": {"Ba": 1.81, "Ho": 5.44}, "method": "Learned potentials made this structure. NEP89 quenched the two films, and PET-MAD relaxed them, and then, with every mass set to 25 u, melted the middle of the stack at 5000 K, held it at 3200 K for 4.5 ps, cooled it to 1400 K in 9 ps and then to 100 K, and relaxed it. r²SCAN in our DFT code at 500 eV (PAW, Γ point, dipole correction) then relaxed it for up to 12 steps, towards 0.12 eV/Å. Atoms tagged 0 stayed where the potentials put them, and those tagged 2 moved as one body. The undoped stacks' and crystalline oxides' values were calculated beforehand in our DFT code, with the same PAW files. A threshold shift is the vacuum step of a blank, which is the same stack with a layer of HfO₂, less this stack's. The learned potential is poor for open 4f shells, so it melted Y in place of Ho, and only the DFT relaxation tells the two apart. There Ho is trivalent, with its 4f electrons held in the core, so their levels are left out of the gap.", "check_against_measurements": "This method missed its check: for six elements, differences between mean shifts were 0.32 V off, where 0.25 was allowed and predicting no change gives 0.44. That supports a large change's direction, and not its size. The other quantities are unchecked. No measured shift was compared for Ba. No measured shift was compared for Ho.", "limits": "There is no silicon channel, gate metal or fixed charge, and the layer was put at the interface by hand. The potentials have no explicit long-range electrostatics. PET-MAD's energies favour large dipoles more than r²SCAN's do, so it probably exaggerates differences between layers. The slab's free faces can set its gap. The melt's height is fixed by an assumed volume for each oxide, which the added thickness mostly repeats.", "note": "This is one small glass. Its step scatters from glass to glass by 0.6 to 1.2 V, depending on the layer, so only the mean of many is a prediction. A state's shares are as our DFT code divides it among the atoms, and another division would give other shares.", "caution": "Some of these results are doubtful; see the notes after them.", "zero_of_the_shifts": "The blank only adds HfO₂ to HfO₂, which should shift nothing, yet its vacuum step lies 0.26 ± 0.05 V from that of the stack with no layer, for an unknown cause. So the zero of these shifts is unsure by about that much, and those from the blank were mostly more negative than the measured ones.", "threshold_shift_of_all_cells_V": {"mean": -0.553, "standard_error": 0.078, "cells": 128, "mean_from_the_stack_with_no_layer": -0.289}, "r2SCAN": {"vacuum_step_hafnia_less_silica_eV": -0.446, "slab_gap_eV": 4.178, "highest_filled_state_shares": {"O": 0.94, "Si": 0.0, "Hf": 0.02, "Ho": 0.01, "Ba": 0.03}, "lowest_empty_state_shares": {"O": 0.69, "Si": 0.15, "Hf": 0.04, "Ho": 0.1, "Ba": 0.02}, "threshold_shift_V": -1.554, "largest_force_left_eV_per_angstrom": 0.181, "dopants": {"Ba": {"effective_coordination_number": 5.25, "oxygen_bond_angstrom": 2.672, "share_of_its_oxygens_on_Si": 0.36, "share_of_its_oxygens_on_Hf": 0.55}, "Ho": {"effective_coordination_number": 5.08, "oxygen_bond_angstrom": 2.234, "share_of_its_oxygens_on_Si": 0.33, "share_of_its_oxygens_on_Hf": 0.57}}, "Si_O_Si_bridges": 45, "oxygens_on_one_Si": 6, "O_O_bonds": 0}, "HSE06_on_that_structure": {"vacuum_step_hafnia_less_silica_eV": -0.515, "slab_gap_eV": 5.151}, "structure_from_the_learned_potentials": {"cell_angstrom": [10.5, 10.5, 29.0], "elements": "O O O O Si O O Si O O O Si O O Si O O Si O O O O O O O O O O Si O Si O Si O O Si O Si O O O O Si O Si O O Si O O Si Si Si O O Si O O O O O Si Si O Si Si O Si Si Si O O O O O O O O O O O Hf Hf O Hf Hf O O O O O O O O O O O O O Hf O Hf O Hf O O O Hf O O O O Hf O O O O O Hf O Hf O Hf Hf Hf Hf Hf Hf Hf Hf O O O Hf Hf O O Hf O O O Hf O Hf O O Ho O Ba Ho O O Ho O Ho O Ho O O Ho Ba O O", "tags": "1011110101001111001100110100100110001000100101010101011100000001010010011121111122212121112221212222221212111222111122121121111121221222222211121111111111111111111", "positions_angstrom": [[1.446, 1.945, 9.943], [8.316, 8.392, 5.46], [3.996, 1.426, 10.062], [0.781, 9.959, 12.884], [1.305, 0.903, 13.42], [7.86, 4.421, 12.312], [6.318, 6.711, 5.282], [2.808, 2.116, 10.897], [1.421, 1.264, 5.536], [5.166, 1.32, 12.774], [6.534, 1.057, 5.96], [5.37, 5.598, 5.973], [6.201, 0.151, 10.582], [4.444, 5.287, 9.635], [8.696, 7.453, 10.928], [7.736, 1.882, 11.817], [9.181, 1.003, 5.602], [1.27, 0.757, 8.832], [7.257, 10.304, 13.223], [6.218, 3.524, 10.452], [0.269, 9.429, 5.736], [5.67, 9.144, 5.768], [7.442, 6.952, 11.861], [2.967, 7.384, 9.015], [2.613, 5.385, 7.576], [5.323, 5.274, 12.151], [7.86, 4.992, 8.138], [8.038, 2.604, 7.318], [4.875, 4.354, 10.86], [3.978, 0.631, 5.736], [2.709, 4.539, 6.192], [9.277, 6.237, 10.016], [2.56, 8.629, 9.992], [3.137, 3.019, 6.49], [5.168, 0.045, 8.034], [8.206, 8.943, 8.36], [1.435, 9.747, 9.498], [0.126, 0.5, 6.119], [1.202, 4.577, 5.6], [2.591, 0.856, 7.906], [2.169, 0.802, 14.797], [9.595, 8.329, 7.782], [6.825, 8.054, 6.043], [3.474, 3.583, 11.241], [2.78, 1.459, 6.405], [3.987, 9.365, 10.172], [8.992, 4.563, 5.798], [6.866, 5.662, 12.688], [10.44, 6.802, 5.808], [0.006, 1.78, 13.846], [10.389, 5.257, 6.281], [0.806, 8.36, 12.546], [3.793, 6.082, 8.417], [9.872, 7.975, 11.89], [8.948, 3.661, 10.018], [6.497, 0.731, 12.107], [3.939, 5.173, 5.304], [8.042, 10.459, 7.795], [7.034, 8.044, 7.672], [0.086, 0.824, 7.731], [4.993, 6.322, 7.374], [9.786, 8.22, 6.166], [7.77, 4.099, 6.788], [8.214, 8.675, 9.953], [9.235, 4.966, 9.007], [4.867, 0.12, 9.655], [6.305, 4.276, 6.13], [5.329, 0.082, 6.411], [7.733, 3.343, 11.089], [7.97, 1.132, 6.683], [10.423, 5.112, 7.915], [1.986, 8.066, 11.423], [2.061, 3.789, 19.256], [10.1, 3.599, 20.074], [5.925, 7.098, 23.664], [10.054, 7.104, 20.048], [4.774, 3.585, 19.984], [4.456, 3.614, 16.074], [4.858, 0.057, 19.977], [1.445, 3.967, 15.534], [8.687, 1.847, 21.902], [1.967, 8.844, 23.29], [4.554, 0.095, 22.191], [8.998, 3.656, 16.238], [9.801, 3.597, 22.191], [5.994, 5.393, 19.567], [5.965, 5.342, 21.708], [7.352, 5.22, 17.829], [7.613, 8.885, 17.931], [4.975, 1.842, 18.132], [8.366, 7.093, 23.717], [3.115, 0.095, 23.715], [3.438, 5.345, 21.903], [2.181, 0.13, 19.704], [0.674, 7.097, 23.662], [2.076, 7.049, 19.395], [5.925, 3.594, 23.666], [0.717, 8.843, 21.706], [3.115, 3.594, 23.718], [1.966, 5.344, 23.29], [8.366, 0.094, 23.715], [7.219, 8.844, 23.292], [10.176, 8.835, 18.153], [1.967, 1.842, 23.291], [4.34, 7.1, 15.876], [0.715, 5.345, 21.704], [7.712, 1.835, 18.052], [1.102, 8.904, 19.572], [7.33, 7.028, 19.676], [3.438, 1.846, 21.902], [8.689, 8.844, 21.902], [8.686, 5.346, 21.9], [8.815, 7.175, 18.29], [9.471, 0.152, 16.148], [4.888, 7.092, 20.152], [10.127, 0.138, 19.986], [8.366, 3.596, 23.718], [5.965, 1.837, 21.709], [3.412, 7.212, 17.589], [0.715, 1.836, 21.706], [3.769, 3.444, 18.056], [7.308, 3.635, 19.824], [7.218, 1.843, 23.293], [6.179, 8.785, 19.604], [3.774, 0.057, 18.073], [0.896, 5.423, 19.66], [1.093, 1.865, 19.573], [8.773, 3.582, 18.396], [4.552, 3.596, 22.195], [6.306, 1.801, 19.634], [3.115, 7.094, 23.716], [5.966, 8.842, 21.708], [10.246, 1.929, 18.108], [9.804, 0.096, 22.189], [7.218, 5.344, 23.293], [3.438, 8.845, 21.901], [0.675, 3.597, 23.66], [4.553, 7.097, 22.192], [5.925, 0.096, 23.664], [0.674, 0.095, 23.662], [10.06, 5.345, 18.12], [8.853, 0.113, 18.284], [4.4, 5.42, 18.164], [9.803, 7.095, 22.189], [6.757, 5.821, 14.279], [2.419, 1.781, 17.716], [6.68, 4.242, 15.862], [6.698, 2.302, 15.0], [3.146, 5.596, 14.37], [10.393, 5.369, 15.891], [2.25, 9.107, 17.634], [4.81, 8.706, 18.115], [8.436, 1.227, 14.416], [1.021, 7.582, 13.947], [0.762, 2.054, 16.091], [9.275, 7.254, 16.257], [0.569, 8.618, 16.048], [4.574, 0.017, 16.213], [2.295, 1.582, 12.325], [4.547, 1.629, 14.865], [6.319, 8.562, 15.572], [1.666, 6.703, 16.567], [7.397, 0.042, 19.801]]}, "structure_after_r2SCAN": {"cell_angstrom": [10.5, 10.5, 29.0], "elements": "O O O O Si O O Si O O O Si O O Si O O Si O O O O O O O O O O Si O Si O Si O O Si O Si O O O O Si O Si O O Si O O Si Si Si O O Si O O O O O Si Si O Si Si O Si Si Si O O O O O O O O O O O Hf Hf O Hf Hf O O O O O O O O O O O O O Hf O Hf O Hf O O O Hf O O O O Hf O O O O O Hf O Hf O Hf Hf Hf Hf Hf Hf Hf Hf O O O Hf Hf O O Hf O O O Hf O Hf O O Ho O Ba Ho O O Ho O Ho O Ho O O Ho Ba O O", "tags": "1011110101001111001100110100100110001000100101010101011100000001010010011121111122212121112221212222221212111222111122121121111121221222222211121111111111111111111", "positions_angstrom": [[1.493, 1.913, 9.97], [8.316, 8.392, 5.46], [4.088, 1.482, 9.936], [0.677, 9.897, 12.762], [1.387, 0.796, 13.243], [7.901, 4.469, 12.147], [6.318, 6.711, 5.282], [2.905, 2.041, 10.865], [1.421, 1.264, 5.536], [5.39, 1.585, 12.502], [6.534, 1.057, 5.96], [5.37, 5.598, 5.973], [6.272, 0.117, 10.478], [4.39, 5.229, 9.615], [8.714, 7.469, 10.857], [7.916, 1.886, 11.585], [9.181, 1.003, 5.602], [1.27, 0.757, 8.832], [7.405, 10.404, 13.037], [6.269, 3.519, 10.32], [0.269, 9.429, 5.736], [5.67, 9.144, 5.768], [7.356, 6.995, 11.611], [3.028, 7.428, 8.957], [2.613, 5.385, 7.576], [5.381, 5.237, 12.04], [7.86, 4.992, 8.138], [8.038, 2.604, 7.318], [4.9, 4.279, 10.794], [3.978, 0.631, 5.736], [2.709, 4.539, 6.192], [9.296, 6.257, 9.964], [2.576, 8.648, 9.934], [3.137, 3.019, 6.49], [5.168, 0.045, 8.034], [8.206, 8.943, 8.36], [1.429, 9.734, 9.452], [0.126, 0.5, 6.119], [1.202, 4.577, 5.6], [2.591, 0.856, 7.906], [1.983, 0.56, 14.726], [9.595, 8.329, 7.782], [6.825, 8.054, 6.043], [3.525, 3.51, 11.265], [2.78, 1.459, 6.405], [3.973, 9.42, 10.188], [8.992, 4.563, 5.798], [6.908, 5.715, 12.5], [10.44, 6.802, 5.808], [0.282, 1.965, 13.403], [10.389, 5.257, 6.281], [0.821, 8.292, 12.447], [3.793, 6.082, 8.417], [9.855, 7.848, 11.919], [9.039, 3.642, 9.943], [6.648, 0.803, 11.924], [3.939, 5.173, 5.304], [8.042, 10.459, 7.795], [7.034, 8.044, 7.672], [0.086, 0.824, 7.731], [4.993, 6.322, 7.374], [9.786, 8.22, 6.166], [7.77, 4.099, 6.788], [8.299, 8.75, 9.948], [9.235, 4.966, 9.007], [4.897, 0.124, 9.629], [6.305, 4.276, 6.13], [5.329, 0.082, 6.411], [7.784, 3.365, 10.953], [7.97, 1.132, 6.683], [10.423, 5.112, 7.915], [1.978, 8.027, 11.316], [2.519, 4.301, 18.756], [10.598, 4.095, 19.585], [6.427, 7.607, 23.16], [10.544, 7.63, 19.546], [5.251, 4.052, 19.466], [4.93, 4.073, 15.625], [5.326, 0.568, 19.487], [1.852, 4.332, 15.038], [9.189, 2.356, 21.398], [2.469, 9.353, 22.787], [5.056, 0.604, 21.687], [9.502, 4.114, 15.778], [10.303, 4.106, 21.687], [6.48, 5.88, 19.07], [6.468, 5.85, 21.204], [7.788, 5.646, 17.364], [8.068, 9.384, 17.494], [5.41, 2.311, 17.601], [8.869, 7.602, 23.213], [3.617, 0.603, 23.211], [3.94, 5.854, 21.399], [2.652, 0.656, 19.235], [1.176, 7.606, 23.159], [2.571, 7.57, 19.048], [6.427, 4.103, 23.162], [1.219, 9.352, 21.202], [3.617, 4.103, 23.214], [2.469, 5.853, 22.786], [8.868, 0.603, 23.211], [7.721, 9.352, 22.788], [10.638, 9.361, 17.667], [2.47, 2.351, 22.787], [4.598, 7.688, 15.454], [1.218, 5.854, 21.2], [8.126, 2.381, 17.56], [1.564, 9.418, 19.111], [7.798, 7.506, 19.178], [3.94, 2.355, 21.398], [9.191, 9.353, 21.398], [9.189, 5.854, 21.397], [9.297, 7.69, 17.819], [9.711, 0.622, 15.744], [5.35, 7.59, 19.618], [10.607, 0.639, 19.499], [8.868, 4.105, 23.214], [6.467, 2.345, 21.205], [3.888, 7.694, 17.262], [1.217, 2.345, 21.203], [4.204, 3.921, 17.584], [7.795, 4.133, 19.392], [7.72, 2.352, 22.789], [6.661, 9.288, 19.117], [4.198, 0.54, 17.628], [1.38, 5.955, 19.152], [1.552, 2.371, 19.079], [9.25, 4.087, 17.971], [5.054, 4.105, 21.691], [6.745, 2.317, 19.13], [3.617, 7.603, 23.212], [6.468, 9.351, 21.204], [10.662, 2.408, 17.646], [10.306, 0.604, 21.685], [7.72, 5.853, 22.789], [3.94, 9.354, 21.397], [1.177, 4.105, 23.156], [5.055, 7.605, 21.688], [6.427, 0.605, 23.16], [1.176, 0.604, 23.159], [10.482, 5.836, 17.666], [9.273, 0.619, 17.821], [4.877, 5.883, 17.669], [10.306, 7.604, 21.685], [6.892, 6.032, 14.05], [2.828, 2.274, 17.195], [7.208, 4.499, 15.546], [7.109, 2.57, 14.622], [3.605, 5.95, 14.09], [10.9, 5.889, 15.446], [2.709, 9.548, 17.255], [5.293, 9.222, 17.64], [8.737, 1.403, 13.998], [1.216, 7.539, 13.808], [1.014, 2.503, 15.632], [9.706, 7.73, 15.826], [1.103, 9.088, 15.69], [4.891, 0.436, 15.737], [2.579, 1.217, 12.212], [5.025, 2.1, 14.572], [6.695, 8.921, 15.209], [2.084, 7.085, 16.36], [7.851, 0.573, 19.324]]}, "notes_on_the_results": {"known_limit": "Where our DFT code holds a lanthanide's 4f shell in the core, it uses pslibrary's PAW files with an added f projector. That projector was set by agreement with VASP, so a repeat in VASP isn't wholly independent. "}, "run_times": ["melt and quench of 2 cells with the learned potential PET-MAD, 64 runs (163 atoms): 2,783 to 5,676 s each on 4 vCPUs (AMD EPYC, Intel Xeon).", "r²SCAN relaxation in our DFT code, 128 runs (163 atoms): 131 to 1,271 s each on 16 vCPUs (AMD EPYC, Intel Xeon).", "HSE06 single point in our DFT code, 4 runs (163 atoms): 660 to 1,453 s each on 16 vCPUs (Intel Xeon)."]}